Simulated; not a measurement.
{"material": "amorphous Sc₁O₀.₉₁N₀.₃₉ on GaN", "family": "amorphous insulators on GaN and silicon carbide", "design": {"channel": "GaN", "host": "Sc", "guest": null, "share": 0.1, "nitrogen": 0.3}, "what": "band alignment of amorphous Sc₁O₀.₉₁N₀.₃₉ on GaN(0001)", "method": "The line-up is the mean of 4 stacks in r²SCAN, and the insulator's edges are the median of 4 vibrating cells in dielectric-dependent PBE0. All were quenched with the learned potential PET-MAD. The channel's edges are HSE06's, with spin–orbit coupling. The code is our DFT code, but for the channel's lattice and spin–orbit shift and the permittivity, which are VASP's. The interfaces are abrupt, with no interlayer. A stack has a gap if r²SCAN gives it over 0.3 eV at its one k-point. The others are averaged in, and the barriers are unsound if they are the majority. VASP is version 6.6.1, in our patched build r9 for the channel, and our patched build r10 for the permittivity. Stacks and cells of the glass are tested by their structures, with limits of our own, and those that fail are left out of the means. A stack fails if no chain of bonds leads through its insulator, if it holds a molecule of N₂, or if it partly crystallised. A cell of the glass fails for either of the last two reasons, and also counts as partly crystallised if neighbouring cations' bond-order vectors q₆ overlap by over 0.5 on average. One with a bond between two anions is also run in r²SCAN on 2×2×2 k-points, and fails unless it has a gap of at least 0.5 eV there. Any that fail several tests are counted under only one. The method's own check against measurements was made without these tests. PET-MAD gives forces in two ways, as the gradient of its energy and by a quicker direct prediction, which needn't agree with it. The glass alone was quenched with the gradient. The stacks, and the glasses in the method's own check against measurements, were quenched with the direct forces. On average, the middles of the stacks' films are 91% as dense as the glass. The optical permittivity is from r²SCAN in VASP.", "check_against_measurements": {"summary": "Barriers for holes were compared with 18 photoemission values from three groups, mostly of simple oxides on GaN. A change of insulator within one group's values was 0.63 eV off, against 1.03 eV for predicting no change, but among the metal oxides alone it was hardly better than predicting no change. Barriers for electrons failed the same check (1.6 eV off, no better than no change), and oxynitrides, the interface's own dipole and the other properties are unchecked.", "properties": {"barrier for holes": {"bar": "missed, with an error in a change of 0.63 eV, where 0.5 was allowed and predicting no change gives 1.03", "least_change_taken_as_resolved": "0.65 eV"}}, "failed": {"barrier for electrons": "an error in a change of 1.63 eV, against a bar of 0.50 and 1.60 for predicting no change"}}, "known_limit": "Against 12 measured cases on GaN and SiC, ten of this method's conduction edges were within about 0.8 eV, as often high as low. MgO's was about 3 eV too low, and that of an oxide of Al and Ti 1.5 eV too high. So a change in the barrier for electrons between insulators was no better than predicting none.", "caveats": ["By our own rule, a cell is partly crystallised if its cations' strongest Bragg peak is over half a perfect crystal's. Glassy ones have 0.15 to 0.4 of it, and some lie between.", "The hybrid's gaps of these glasses can miss those of real films by about 2 eV either way. Silica's is 9.9 eV against a measured 8.9 (Afanas'ev and Stesmans, 2000), and MgO's barriers on GaN are 2.3 eV for holes and 0.1 for electrons, against a measured 1.2 and 2.8 (Supardan and colleagues, 2019)."], "percent_of_stacks_with_a_gap": null, "channel_gap_ev": 3.154, "values": {"electron_barrier_ev": null, "hole_barrier_ev": null, "insulator_gap_ev": 4.047, "density_g_cm3": 3.646, "optical_permittivity": 5.119}, "standard_errors_of_sampling": {"electron_barrier_ev": null, "hole_barrier_ev": null, "insulator_gap_ev": 0.028, "density_g_cm3": 0.035, "optical_permittivity": 0.037}, "tests_of_the_structures": {"stacks": {"calculated": 10, "passed": 4, "partly_crystallised": 6}, "cells_of_the_glass": {"calculated": 6, "passed": 4, "partly_crystallised": 2}}, "definitions": "The barrier for holes is the channel's valence edge less the insulator's, and that for electrons is the insulator's conduction edge less the channel's. By our own rule, the glass's valence edge passes over one filled level for every 20 anions, which in oxides usually puts it 0.2 to 0.7 eV under the highest, and with nitrogen can put it further. Its conduction edge passes over up to as many empty levels that are spread over fewer than ten atoms.", "notes_on_the_results": {"why_null": "Values of percent_of_stacks_with_a_gap, electron_barrier_ev and hole_barrier_ev that aren't known to be sound are left out."}, "run_times": ["r²SCAN and HSE06 on the channel's crystal in our DFT code (4 atoms): 11 s on 16 vCPUs (Intel Xeon).", "melt and quench of the insulator on the channel with PET-MAD, 10 runs (291 atoms): 868 to 1,673 s each on 16 vCPUs (AMD EPYC, Intel Xeon).", "r²SCAN relaxation of the stack in our DFT code, 10 runs (381 atoms): 395 to 1,071 s each on 16 vCPUs (AMD EPYC).", "melt, quench and vibrations of the glass with PET-MAD, on its energy's gradient, 6 runs (106 atoms): 2,979 to 3,150 s each on 4 vCPUs (AMD EPYC).", "r²SCAN relaxation of the glass in our DFT code, 6 runs (106 atoms): 64 to 254 s each on 16 vCPUs (AMD EPYC, Intel Xeon).", "levels of the glass in our DFT code, once with HSE06 and twice with dielectric-dependent PBE0, 6 runs (106 atoms): 307 to 524 s each on 16 vCPUs (AMD EPYC, Intel Xeon)."]}